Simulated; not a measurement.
{"formula": "NbPd3Pt4", "space_group": "I4/mmm", "property": "Bader charges", "method": {"name": "r²SCAN, with Bader's analysis of the density", "program": "our DFT code", "known_error": "In our tests on over 100 crystals, our DFT code's and VASP's mean charges of an element differed by 0.01 e in the median, and by about 0.3 e at most, in perchlorates, where our DFT code's match a calculation with all the electrons."}, "notes": ["Sites are numbered by element in the order of the structure's list, and are given only where an element's atoms differ by 0.05 e or more.", "A Bader charge is not an oxidation state: in a salt it's usually smaller, and in an alloy it also counts how the atoms share the space.", "Our own script averages the atoms' charges, and gives any maximum of the density on a bond between two like atoms of a non-metal or metalloid to those atoms.", "Electrons between the atoms, as in an electride, count as an atom's unless the density has a maximum there.", "The values leave out spin–orbit coupling."], "values": {"mean_charges_e": {"Nb": 1.74, "Pd": -0.02, "Pt": -0.42}, "charges_of_unlike_sites_e": {"Pd1": -0.19, "Pd2": 0.06}, "mean_basin_volumes_Å3": {"Nb": 11.5, "Pd": 14.5, "Pt": 16.9}}, "structure": {"cell": {"a": 3.949, "c": 15.73}, "sites": [["Nb", "2a", 0, 0, 0], ["Pd", "2b", 0, 0, 0.5], ["Pd", "4e", 0, 0, 0.2523], ["Pt", "8g", 0, 0.5, 0.1213]], "relaxed_in": "r²SCAN", "starting_structure": "a calculated one from the Alexandria database"}, "ground_state": {"method": "r²SCAN", "program": "our DFT code", "energy_above_hull_meV_per_atom": 8, "magnetic_order": "none"}, "run_times": {"this_property": ["Our DFT code, r²SCAN single point with Bader charges (8 atoms, 800 k-points): 11 s on 4 vCPUs (AMD EPYC)."]}}